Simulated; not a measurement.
{"formula": "Hf2RuAl3", "space_group": "R-3m", "property": "electric field gradients and quadrupole couplings", "method": {"name": "r²SCAN", "program": "dft", "known_error": "In our tests on 74 crystals, 83 quadrupole couplings of various elements lay typically 10% from the measured ones, and within 25% four times in five, though small ones can be far off."}, "notes": ["The gradients are for atoms at rest. Vzz is the tensor's principal value of largest size. A coupling is the size of eQVzz/h, for the isotope's tabulated quadrupole moment Q (Stone, IAEA, INDC(NDS)-0833, 2021).", "Spin–orbit coupling is left out, which can move the gradients at and beside Hf. In our tests it moved some heavy elements' by next to nothing, and Bi's in Bi₂Se₃ by over half."], "caution": "Some of these results are doubtful; see the notes after them.", "structure": {"cell": {"a": 5.222, "c": 12.698}, "sites": [["Hf", "6c", 0, 0, 0.3715], ["Ru", "3a", 0, 0, 0], ["Al", "9d", 0.5, 0, 0.5]], "relaxed_in": "r²SCAN", "starting_structure": "a calculated one from the Alexandria database"}, "values": {"sites": {"Hf": {"Vzz_1e21_V_per_m2": 1.68, "asymmetry": 0.0, "isotope": "177Hf", "quadrupole_coupling_size_MHz": 137, "highest_NQR_line_MHz": 29.4}, "Ru": {"Vzz_1e21_V_per_m2": 4.18, "asymmetry": 0.0, "isotope": "101Ru", "quadrupole_coupling_size_MHz": 46.5, "highest_NQR_line_MHz": 14.0}, "Al": {"Vzz_1e21_V_per_m2": -1.79, "asymmetry": 0.1, "Vzz_axis": "at 20° to its shortest bond (to Ru)", "isotope": "27Al", "quadrupole_coupling_size_MHz": 6.34, "highest_NQR_line_MHz": 1.9}}}, "ground_state": {"method": "r²SCAN", "program": "dft", "energy_above_hull_meV_per_atom": 19, "magnetic_order": "none"}, "notes_on_the_results": {"notes": ["Among the atoms of Al, Vzz lies along 3 different directions.", "By Löwdin's projections, Al's p orbital along the axis of Vzz holds 0.89 electrons, and the two across it 0.77 each on average. These counts move charge from anions to cations, so they compare only between sites with like neighbours, and to about 0.03 electron. In our tests an imbalance of under 0.2 electron followed the gradient poorly.", "At Hf and Ru, a coarser mesh of k-points may change the gradient by up to a quarter, or by 0.04 × 10²¹ V/m² where it is small.", "The remaining notes are on the crystal's structure and ground state.", "The crystal lies 19 meV per atom above another structure of this formula, one from Alexandria in space group P6_3/mmc."]}, "run_times": {"this_property": ["r²SCAN single point with electric field gradients (6 atoms, 16×16×16 k-mesh): 10 s on 16 vCPUs (AMD EPYC).", "r²SCAN single point with electric field gradients (6 atoms, 12×12×12 k-mesh): 32 s on 4 vCPUs (Intel Xeon).", "r²SCAN single point (6 atoms, 1,024 k-points): 25 s on 4 vCPUs (Intel Xeon).", "Together these used 6.5 vCPU-minutes."]}}